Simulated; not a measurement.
{"formula": "NiPt3Ge2", "space_group": "Ibam", "property": "electric field gradients and quadrupole couplings", "method": {"name": "r²SCAN", "program": "our DFT code", "known_error": "These runs use's own PAW data, which differ from the ground state's."}, "notes": ["The gradients are for atoms at rest. Vzz is the tensor's principal value of largest size. A coupling is the size of eQVzz/h, for the isotope's tabulated quadrupole moment Q (Stone, IAEA, INDC(NDS)-0833, 2021). A site's number counts its element's sites in the structure's order.", "Spin–orbit coupling is left out, which can move the gradients at and beside Pt. In our tests it moved some heavy elements' by next to nothing, and Bi's in Bi₂Se₃ by over half."], "caution": "Some of these results are doubtful; see the notes after them.", "values": {"sites": {"Ni": {"Vzz_1e21_V_per_m2": -2.13, "asymmetry": 0.3, "isotope": "61Ni", "quadrupole_coupling_size_MHz": 8.35, "highest_NQR_line_MHz": 4.24}, "Pt1": {"Vzz_1e21_V_per_m2": 8.7, "asymmetry": 0.57, "Vzz_axis": "along b"}, "Pt2": {"Vzz_1e21_V_per_m2": -11.7, "asymmetry": 0.14, "Vzz_axis": "at 13° to its shortest bond (to Ge)"}, "Ge": {"Vzz_1e21_V_per_m2": -7.44, "asymmetry": 0.43, "isotope": "73Ge", "quadrupole_coupling_size_MHz": 35.3, "highest_NQR_line_MHz": 5.79}}}, "structure": {"cell": {"a": 5.271, "b": 12.541, "c": 5.369}, "sites": [["Ni", "4a", 0, 0, 0.25], ["Pt", "4b", 0.5, 0, 0.25], ["Pt", "8j", 0.2391, 0.1823, 0], ["Ge", "8j", 0.2303, 0.8731, 0]], "relaxed_in": "r²SCAN", "starting_structure": "a calculated one from the Alexandria database"}, "ground_state": {"method": "r²SCAN", "program": "our DFT code", "energy_above_hull_meV_per_atom": 64, "magnetic_order": "none"}, "notes_on_the_results": {"notes": ["By Löwdin's projections in our DFT code, Pt1's d orbitals hold 9.02 electrons, and dxy + dx²−y² − (dxz + dyz)/2 − dz² is −0.04, with z along the axis of Vzz; Pt2's d orbitals hold 9.07 electrons, and dxy + dx²−y² − (dxz + dyz)/2 − dz² is +0.07, with z along the axis of Vzz. These counts move charge from anions to cations, so they compare only between sites with like neighbours, and to about 0.03 electron. A positive imbalance makes Vzz more positive, but uneven p orbitals, which aren't counted, often outweigh it.", "The gradient at Pt1 and Pt2 is what is left of large parts that cancel.", "The gradient at Ni is less sure than the known error says. In our repeats of gradients over 0.3 × 10²¹ V/m² that passed our other checks, our DFT code's and VASP's sizes differed by over a quarter at 17 of 48 sites of Ni, against 4% of the sites of most other elements.", "At Ni and Ge, a coarser mesh of k-points may change the gradient by up to a quarter, or by 0.04 × 10²¹ V/m² where it is small.", "We haven't compared a gradient at Pt1 and Pt2 with measurement, so the known error doesn't cover it."]}, "run_times": {"this_property": ["Our DFT code, r²SCAN single point with electric field gradients (12 atoms, 1,125 k-points): 2.9 min on 4 vCPUs (Intel Xeon).", "Our DFT code, r²SCAN single point with electric field gradients on a coarser k-mesh as a check (12 atoms, 480 k-points): 30 s on 4 vCPUs (Intel Xeon).", "Our DFT code, r²SCAN single point (12 atoms, 480 k-points): 81 s on 4 vCPUs (Intel Xeon).", "Together these used 19 vCPU-minutes."]}}